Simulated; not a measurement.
{"formula": "K3NbO(AsO4)2", "space_group": "Pnma", "property": "refractive index and optical absorption", "method": {"name": "r²SCAN by independent particles, moved to HSE06's gap, without excitons, local fields, phonons or spin–orbit coupling", "program": "dft", "known_error": "In our tests on 54 crystals with direct gaps over 1.2 eV, it missed the refractive index measured below the gap by 3% on average, while Abbe numbers were about a quarter too high, and absorption near the edge was often only half the measured."}, "notes": ["The onsets share the error of HSE06's gap. In our tests on 35 oxides of early transition metals to which it gave over 4 eV, HSE06's gap was always wider than the measured one, mostly an edge of absorption, by 1.0 eV on average.", "The remaining notes are on the crystal's structure and ground state.", "In a wide-gap oxide of Ti, V, Nb, Ta, Mo or W, the gap in r²SCAN is typically 0 to 15% below the measured edge of absorption, by our tests."], "values": {"refractive_index_at_long_wavelengths": 1.72, "electronic_permittivity": 2.94, "refractive_index_at_589_nm": 1.74, "refractive_index_at_589_nm_by_polarisation": {"along a": 1.75, "along b": 1.72, "along c": 1.76}, "birefringence_at_long_wavelengths": 0.034, "birefringence_at_589_nm": 0.033, "abbe_number": 39, "onset_of_direct_absorption_at_1_per_μm_eV": 5.03, "onset_above_band_gap_eV": 0.02, "onset_of_direct_absorption_at_10_per_μm_eV": 5.78, "direct_absorption_at_589_nm_per_μm": 0, "efficiency_of_an_ideal_solar_cell_0.5_μm_thick_by_direct_absorption_percent": 0.0}, "structure": {"cell": {"a": 22.443, "b": 5.442, "c": 7.888}, "sites": [["K", "4c", 0.0325, 0.25, 0.1189], ["K", "4c", 0.2034, 0.25, 0.5216], ["K", "4c", 0.4018, 0.25, 0.8454], ["Nb", "4c", 0.355, 0.25, 0.3137], ["As", "4c", 0.0608, 0.25, 0.6383], ["As", "4c", 0.2085, 0.25, 0.0467], ["O", "4c", 0.011, 0.25, 0.7923], ["O", "4c", 0.039, 0.25, 0.4394], ["O", "4c", 0.1587, 0.25, 0.2015], ["O", "4c", 0.281, 0.25, 0.1008], ["O", "4c", 0.4079, 0.25, 0.4745], ["O", "8d", 0.1101, 0.005, 0.6612], ["O", "8d", 0.2007, 0.0043, 0.9127]], "relaxed_in": "r²SCAN", "starting_structure": "a measured one from the Crystallography Open Database"}, "ground_state": {"method": "r²SCAN", "program": "dft", "energy_above_hull_meV_per_atom": 0, "magnetic_order": "none"}, "notes_on_the_results": {"notes": ["Every transition is moved up by 1.18 eV, which makes the least direct gap 5.01 eV, as in HSE06. That is also its band gap.", "The transition across r²SCAN's least direct gap, at Γ, is weak: its Kane energy 2|p|²/m is 0.04 eV, as a mean over polarisations (0.02 along a, 0.10 along b and 0.00 along c). Several states lie at each end, and the Kane energy is summed over those at one end. The first transition at that point whose mean Kane energy is 1 eV or more lies 1.01 eV higher.", "Some polarisation reaches 1 per μm at 5.01 eV, and at 5.21 eV all of them do, a spread of 0.19 eV. By axis, it is first reached at 5.07 eV along a, 5.01 eV along b and 5.21 eV along c. In between, the strongest absorption falls back to 1.7 per μm, at 5.14 eV.", "Up to 12 eV, the mean ε₂, smoothed by 0.1 eV, has peaks of 2.2 at 6.4 eV, 2.7 at 7.4 eV, 2.5 at 8.6 eV and 2.8 at 11.3 eV."]}, "run_times": {"this_property": ["HSE06 single point with band energies (60 atoms, 8 k-points, bands at 7 k-points): 52 s on 32 vCPUs (Intel Xeon).", "r²SCAN single point with independent-particle optics (60 atoms, 18 k-points, 464 bands, k·p interpolation between the k-points): 2.1 min on 16 vCPUs (Intel Xeon).", "r²SCAN single point with independent-particle optics (60 atoms, 18 k-points, 1 k-point for the optics, 129 empty bands): 57 s on 16 vCPUs (AMD EPYC).", "Together these used 77 vCPU-minutes."]}}